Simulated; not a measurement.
{"formula": "K3SbO3", "space_group": "P2_13", "property": "Mössbauer parameters", "of": {"nucleus": "121Sb"}, "method": {"name": "r²SCAN", "program": "dft", "known_error": "In our tests its isomer shifts missed 16 measured ones by 0.5 mm/s on average, and its quadrupole couplings missed 83 measured ones of various elements, three of them Sb's, by 10% in the median."}, "notes": ["The parameters are for atoms at rest. Velocities are for the γ ray of 37.13 keV. The coupling is eQVzz, for the ground level's tabulated quadrupole moment Q of −543 mb (Stone, IAEA, INDC(NDS)-0833, 2021).", "The isomer shift is against InSb, from the density at the nucleus by a straight line that is fitted to the measured shifts of 16 sites. In our tests that line put InSb itself at +0.47 mm/s, and not at zero. How well it ranks similar crystals hasn't been tested.", "Spin–orbit coupling is left out, which can move the gradients at and beside Sb. In our tests it moved some heavy elements' by next to nothing, and Bi's in Bi₂Se₃ by over half.", "The remaining notes are on the crystal's structure and ground state.", "The gap in r²SCAN is typically 20 to 30% too narrow, by our tests."], "values": {"sites": {"Sb": {"isomer_shift_mm_per_s": 0.97, "quadrupole_coupling_mm_per_s": 12.28, "Vzz_1e21_V_per_m2": -28.0, "asymmetry": 0, "Vzz_axis": "along ⟨111⟩"}}}, "structure": {"cell": {"a": 8.36}, "sites": [["K", "4a", 0.0238, 0.0238, 0.0238], ["K", "4a", 0.284, 0.284, 0.284], ["K", "4a", 0.7893, 0.7893, 0.7893], ["Sb", "4a", 0.5141, 0.5141, 0.5141], ["O", "12b", 0.0054, 0.2138, 0.4416]], "relaxed_in": "r²SCAN", "starting_structure": "a measured one from the Crystallography Open Database"}, "ground_state": {"method": "r²SCAN", "program": "dft", "energy_above_hull_meV_per_atom": 0, "magnetic_order": "none"}, "notes_on_the_results": {"notes": ["By Löwdin's projections, Sb's valence shell holds 1.50 s and 2.28 p electrons, of which the p orbital along the axis of Vzz holds 1.03 electrons, and the two across it 0.63 each on average. These counts move charge from anions to cations, so they compare only between sites with like neighbours, and to about 0.03 electron. In our tests such counts followed large changes of a gradient, but not always those of about 10%. In a few test crystals an s electron was worth about −19 mm/s of shift, and a p electron +1.", "The remaining notes are on the crystal's structure and ground state.", "An estimate puts this formula's other structure higher. It rests on a stored DFT result in the DFT code's r²SCAN+rVV10, shifted by a fit to the scale of the DFT code's r²SCAN. Only the shift depends on a structure that a learned potential relaxed."]}, "run_times": {"this_property": ["r²SCAN single point with electric field gradients (28 atoms, 5×5×5 k-mesh): 11 s on 16 vCPUs (AMD EPYC).", "r²SCAN single point (28 atoms, 5×5×5 k-mesh): 15 s on 16 vCPUs (AMD EPYC).", "Together these used 6.9 vCPU-minutes."]}}